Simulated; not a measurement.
{"formula": "MgZnFe4O8", "space_group": "R3m", "property": "relaxed structure and formation energy", "method": {"name": "r²SCAN+U (U = 2.5 eV on Fe)", "program": "dft", "known_error": "On oxides and halides with a U in our tests, it missed measured formation enthalpies by 0.03 eV per atom and volumes by 1% on average. Its competing phases and elements may have used one too. Put on one zero, their energies agreed within 0.13 meV per atom in nine of ten, but about one magnetic run in fifty ended in another state."}, "notes": ["A learned potential took the relaxation's first steps, and DFT finished it. No distortion of lower symmetry was looked for, except any that an order of spins or orbitals brings, so the crystal may be unstable against one.", "The hull is built from a list of measured and predicted phases of these elements, in the same method. Most of those were relaxed by a learned potential and then loosely by DFT, which in a few left the potential's cell as it was.", "The energies of the metals with a U, and of O₂, F₂ and Cl₂, each have a shift that is fitted to measured formation enthalpies.", "A label such as Fe1 counts that element's sites, in the structure's order.", "The formation energy is relative to hcp Mg, hcp Zn, Fe's fitted energy and O₂'s fitted energy.", "The relaxed crystal is itself among the listed phases, one from the Materials Project.", "In our tests on oxides, the gap in r²SCAN with a U missed measured ones by 0.5 eV on average, and was about as often too wide as too narrow.", "r²SCAN+U can choose the wrong magnetic order, or give one to a crystal that really has none."], "structure": {"cell": {"a": 5.948, "c": 14.57}, "sites": [["Mg", "3a", 0, 0, 0], ["Zn", "3a", 0, 0, 0.3782], ["Fe", "3a", 0, 0, 0.6214], ["Fe", "9b", 0.1688, 0.8312, 0.8318], ["O", "3a", 0, 0, 0.2416], ["O", "3a", 0, 0, 0.7537], ["O", "9b", 0.1543, 0.8457, 0.0884], ["O", "9b", 0.1746, 0.8254, 0.578]], "relaxed_in": "r²SCAN+U (U = 2.5 eV on Fe)", "before_relaxation": {"source": "a calculated one from the Materials Project", "space_group": "R3m", "cell": {"a": 5.997, "c": 14.831}, "sites": [["Mg", "3a", 0, 0, 0], ["Zn", "3a", 0, 0, 0.3758], ["Fe", "3a", 0, 0, 0.6204], ["Fe", "9b", 0.1689, 0.8311, 0.8307], ["O", "3a", 0, 0, 0.2396], ["O", "3a", 0, 0, 0.7566], ["O", "9b", 0.1542, 0.8458, 0.0878], ["O", "9b", 0.173, 0.827, 0.5787]]}}, "values": {"formation_energy_eV_per_atom": -1.901, "energy_above_hull_meV_per_atom": 7, "band_gap_eV": 1.71, "gap_is_direct": false, "least_direct_gap_eV": 2.3, "density_g_per_cm3": 4.92, "volume_Å3_per_atom": 10.63, "magnetic_order": "ferrimagnetic", "kind_of_order_is_decided_in_this_method": true, "net_moment_μB_per_formula_unit": 10.0, "dimensions_of_bonding": 3, "is_polar": true, "nearest_neighbours_Å": {"Fe–O": 1.91, "Zn–O": 1.95, "Mg–O": 2.05}, "neighbours": {"Mg": "6 O (3 at 2.05 and 3 at 2.08 Å) [MgO₆ octahedron, angles 85 to 95°]", "Zn": "4 O (3 at 1.95 and 1 at 1.99 Å) [ZnO₄ tetrahedron]", "Fe1": "4 O (3 at 1.91 and 1 at 1.93 Å) [FeO₄ tetrahedron]", "Fe2": "6 O at 1.99 to 2.08 Å [FeO₆ octahedron, angles 86 to 94°]", "O1": "1 Zn at 1.99 Å and 3 Fe at 2.03 Å", "O2": "4 Fe (1 at 1.93 and 3 at 2.08 Å)", "O3": "1 Zn at 1.95 Å, 2 Fe at 1.99 Å and 1 Mg at 2.05 Å", "O4": "3 Fe (1 at 1.91 and 2 at 2.05 Å) and 1 Mg at 2.08 Å"}, "shortest_distances_of_other_pairs_Å": {"Fe–Fe": 2.94, "Mg–Fe": 2.94, "Zn–Fe": 3.45, "Mg–Zn": 3.5}, "lowest_mixture_of_other_formulas": [{"formula": "MgFe2O4", "space_group": "P4_122", "share_of_atoms": 0.5, "formation_energy_eV_per_atom": -2.111, "structure_is_from": "the Materials Project"}, {"formula": "ZnFe2O4", "space_group": "Fd-3m", "share_of_atoms": 0.5, "formation_energy_eV_per_atom": -1.705, "structure_is_from": "the Materials Project"}], "energy_above_that_mixture_meV_per_atom": 7}, "measured": ["Measured on Mg0.5Zn0.5Fe2O4 (alloy, Fd-3m): saturation moment per atom 0.7 μB."], "notes_on_the_results": {"notes": ["Learned potentials relaxed some other structures of this formula and put them higher, and DFT didn't calculate them. The nearest is in space group Cm, and is estimated to lie about 145 meV per atom higher.", "Occupations of the d shells' natural orbitals, out of 1 for each spin, with U = 2.5 eV on Fe: Fe1, majority 0.99 × 5 and minority 0.21 × 2, 0.20, 0.12 × 2; Fe2, majority 1.00 × 3, 0.99 × 2 and minority 0.28, 0.27, 0.10, 0.08 × 2.", "The band gap runs from the top of the valence bands at Γ in the majority spin to the bottom of the conduction bands at Γ in the other. The least direct gap within one spin lies at Γ."]}, "run_times": {"relaxation_and_ground_state": ["r²SCAN+U single point, 10 runs: from 8 s (14 atoms, 50 k-points, light settings) to 16 s (14 atoms, 50 k-points, spin-polarised, light settings) on 4 vCPUs (AMD EPYC), summing to 2.2 min.", "r²SCAN+U single point, 5 runs (spin-polarised): from 7 s (28 atoms, 32 k-points, light settings) to 15 s (14 atoms, 7×7×7 k-mesh) on 16 vCPUs (AMD EPYC), summing to 54 s.", "r²SCAN+U relaxation, 2 runs (14 atoms, 4×4×4 k-mesh, spin-polarised, 5 steps): 20 to 23 s each on 4 vCPUs (AMD EPYC).", "r²SCAN+U single point with band energies, 2 runs (14 atoms, 7×7×7 k-mesh, spin-polarised): 12 s (bands at 14 k-points) and 17 s (bands at 61 k-points) on 16 vCPUs (AMD EPYC).", "Together these used 34 vCPU-minutes."]}}